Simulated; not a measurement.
{"material": "amorphous Ta₀.₇La₀.₃O₂.₂ on monolayer WSe₂", "family": "amorphous insulators on monolayer channels", "design": {"channel": "WSe2", "host": "Ta", "guest": "La", "share": 0.3, "nitrogen": 0}, "what": "one cell of amorphous Ta₀.₇La₀.₃O₂.₂", "formula": "La9Ta21O66", "method": "Quenched from the melt with the learned potential PET-MAD, which also gave the vibrations, and relaxed with its cell in r²SCAN (our DFT code). The gap with vibrations is from one snapshot, so its difference from the gap at rest is noisy. A gap is at Γ. It passes over one filled level for every 20 anions, and up to as many empty ones that are spread over fewer than ten atoms. The optical permittivity is from r²SCAN in VASP.", "check_against_measurements": {"summary": "This method failed its check, against 20 barriers for holes by photoemission on MoS₂ and WS₂ of one or more layers. A change of insulator was 1.31 eV off (root mean square), where 0.5 was allowed and predicting no change gives 1.28. The values were 1.0 eV off, and the worst, one each of TiO₂ and ZnO, 2.5 eV. Three changes of channel on silica were 0.95 eV off, against 0.57. Six conduction edges by internal photoemission were from 0.4 eV too low to 1.4 eV too high. These figures are from before hydrogen was tethered to the anions in the melt. The channel's gap, which the barrier for electrons subtracts, is unchecked, as are the density, the permittivity and the bonds.", "properties": {}}, "caveats": ["By our own rule, a cell is partly crystallised if its cations' strongest Bragg peak is over half a perfect crystal's. Glassy ones have 0.15 to 0.4 of it, and some lie between.", "The hybrid's gaps of these glasses can miss those of real films by about 2 eV either way. Silica's is 9.9 eV against a measured 8.9 (Afanas'ev and Stesmans, 2000)."], "quench_ps": 14.1, "partly_crystallised": false, "density_g_cm3": 7.334, "optical_permittivity_zz": 4.165, "gap_ev": {"r2scan": 4.329, "hse06": 5.413, "dielectric_dependent_pbe0": 6.09, "dielectric_dependent_pbe0_with_vibrations": 5.739}, "cations": {"La": {"anions_around": 7.222, "median_bond_angstrom": 2.491}, "Ta": {"anions_around": 5.81, "median_bond_angstrom": 1.978}}, "largest_force_left_ev_angstrom": 0.022, "structure_from_learned_potential": {"lattice_angstrom": [[11.316, 0.0, 0.0], [0.0, 11.316, 0.0], [0.0, 0.0, 11.316]], "sites_fractional": [["Ta", 0.6327, 0.8758, 0.7723], ["La", 0.4076, 0.8455, 0.5098], ["O", 0.1863, 0.0351, 0.7407], ["La", 0.115, 0.6874, 0.6069], ["O", 0.1941, 0.8688, 0.8857], ["O", 0.3181, 0.0439, 0.4346], ["O", 0.1323, 0.7648, 0.1379], ["Ta", 0.6798, 0.2482, 0.0243], ["O", 0.5405, 0.5463, 0.2532], ["O", 0.476, 0.8345, 0.7418], ["O", 0.5591, 0.1572, 0.3694], ["O", 0.4995, 0.5218, 0.8138], ["Ta", 0.3232, 0.9242, 0.7919], ["O", 0.8014, 0.2547, 0.1459], ["O", 0.0295, 0.55, 0.7445], ["O", 0.7083, 0.1971, 0.692], ["O", 0.6249, 0.397, 0.0866], ["O", 0.7646, 0.8815, 0.4364], ["O", 0.6354, 0.4472, 0.4717], ["O", 0.9472, 0.2178, 0.3367], ["La", 0.8732, 0.6664, 0.8438], ["O", 0.171, 0.1754, 0.0799], ["Ta", 0.6546, 0.0192, 0.4345], ["O", 0.253, 0.5605, 0.8457], ["Ta", 0.8973, 0.5862, 0.3358], ["O", 0.3958, 0.9511, 0.9429], ["Ta", 0.5573, 0.165, 0.7495], ["O", 0.8812, 0.4489, 0.4184], ["O", 0.0052, 0.312, 0.8546], ["O", 0.5003, 0.6073, 0.0448], ["La", 0.7493, 0.3236, 0.3317], ["Ta", 0.1139, 0.4454, 0.8422], ["Ta", 0.7604, 0.8315, 0.2627], ["Ta", 0.6658, 0.5616, 0.1025], ["O", 0.7252, 0.6608, 0.3835], ["O", 0.787, 0.521, 0.217], ["O", 0.9394, 0.074, 0.7561], ["Ta", 0.5516, 0.582, 0.4224], ["O", 0.1927, 0.8341, 0.4478], ["O", 0.5744, 0.2632, 0.8796], ["O", 0.159, 0.498, 0.4967], ["Ta", 0.8707, 0.2446, 0.7787], ["Ta", 0.2651, 0.4478, 0.3902], ["Ta", 0.1456, 0.9878, 0.4143], ["O", 0.5715, 0.9861, 0.569], ["O", 0.4069, 0.0682, 0.729], ["O", 0.2808, 0.5833, 0.2846], ["Ta", 0.2444, 0.3152, 0.1077], ["O", 0.3844, 0.0415, 0.2051], ["O", 0.6655, 0.7404, 0.1548], ["O", 0.5954, 0.9289, 0.3052], ["O", 0.0334, 0.5567, 0.2441], ["O", 0.6204, 0.0224, 0.8414], ["Ta", 0.9528, 0.1548, 0.486], ["Ta", 0.0478, 0.9637, 0.8146], ["O", 0.8062, 0.181, 0.9294], ["O", 0.7768, 0.1302, 0.4579], ["O", 0.925, 0.6833, 0.489], ["O", 0.4531, 0.7197, 0.3548], ["O", 0.1851, 0.3738, 0.2521], ["O", 0.1409, 0.4256, 0.021], ["La", 0.2266, 0.9396, 0.084], ["O", 0.0202, 0.6112, 0.9779], ["Ta", 0.4001, 0.1564, 0.3183], ["Ta", 0.3891, 0.5218, 0.9311], ["O", 0.2733, 0.8151, 0.665], ["O", 0.7727, 0.6092, 0.6629], ["O", 0.9, 0.7509, 0.2568], ["O", 0.4058, 0.5139, 0.4705], ["O", 0.5973, 0.1318, 0.093], ["O", 0.3853, 0.2755, 0.2014], ["O", 0.9274, 0.2599, 0.6117], ["O", 0.363, 0.3691, 0.9857], ["O", 0.7951, 0.3904, 0.7926], ["O", 0.8006, 0.9652, 0.18], ["Ta", 0.4072, 0.6565, 0.1959], ["La", 0.6343, 0.438, 0.6886], ["La", 0.2783, 0.2106, 0.628], ["O", 0.6835, 0.797, 0.9002], ["O", 0.7587, 0.8457, 0.665], ["O", 0.0002, 0.8176, 0.7488], ["O", 0.4812, 0.277, 0.6543], ["O", 0.9846, 0.9856, 0.4717], ["O", 0.323, 0.2867, 0.4258], ["O", 0.3938, 0.8095, 0.1461], ["Ta", 0.1186, 0.6095, 0.1077], ["La", 0.9517, 0.1158, 0.1285], ["O", 0.2903, 0.5994, 0.0699], ["La", 0.5521, 0.9351, 0.0779], ["O", 0.114, 0.0088, 0.2577], ["Ta", 0.7664, 0.7232, 0.5456], ["O", 0.1245, 0.1488, 0.4959], ["O", 0.2081, 0.3548, 0.7482], ["O", 0.5848, 0.6969, 0.5487], ["O", 0.0211, 0.9894, 0.9765], ["O", 0.7473, 0.5698, 0.968]]}, "structure_after_r2scan": {"lattice_angstrom": [[11.705, -0.455, -0.518], [-0.455, 10.821, -0.703], [-0.518, -0.703, 11.004]], "sites_fractional": [["Ta", 0.5977, 0.8449, 0.7508], ["La", 0.3576, 0.8439, 0.4771], ["O", 0.1851, 0.052, 0.7682], ["La", 0.1086, 0.6641, 0.6489], ["O", 0.1694, 0.8433, 0.844], ["O", 0.2969, 0.0531, 0.4306], ["O", 0.1688, 0.7232, 0.1411], ["Ta", 0.6922, 0.2369, 0.9962], ["O", 0.5559, 0.5465, 0.2615], ["O", 0.4333, 0.829, 0.7032], ["O", 0.5544, 0.1683, 0.3918], ["O", 0.4574, 0.5053, 0.7973], ["Ta", 0.3059, 0.926, 0.7777], ["O", 0.8134, 0.2716, 0.1275], ["O", 0.0151, 0.5454, 0.7777], ["O", 0.7078, 0.1513, 0.6345], ["O", 0.6306, 0.3883, 0.0681], ["O", 0.7694, 0.9139, 0.4633], ["O", 0.6283, 0.4466, 0.4821], ["O", 0.996, 0.247, 0.3198], ["La", 0.8965, 0.6638, 0.8983], ["O", 0.2029, 0.1604, 0.0729], ["Ta", 0.6662, 0.0397, 0.454], ["O", 0.2389, 0.5913, 0.9009], ["Ta", 0.8971, 0.5941, 0.3509], ["O", 0.3803, 0.9325, 0.9373], ["Ta", 0.5501, 0.1343, 0.7001], ["O", 0.8602, 0.4433, 0.4048], ["O", 0.0033, 0.2956, 0.8435], ["O", 0.4944, 0.5966, 0.0447], ["La", 0.7002, 0.3328, 0.2983], ["Ta", 0.0972, 0.4446, 0.8761], ["Ta", 0.7972, 0.8796, 0.2734], ["Ta", 0.6595, 0.571, 0.0952], ["O", 0.7423, 0.6642, 0.4344], ["O", 0.7806, 0.539, 0.2128], ["O", 0.9423, 0.0645, 0.7224], ["Ta", 0.5793, 0.5994, 0.4462], ["O", 0.1577, 0.8388, 0.3994], ["O", 0.602, 0.2604, 0.8359], ["O", 0.1837, 0.5006, 0.5272], ["Ta", 0.858, 0.2292, 0.7477], ["Ta", 0.2824, 0.4625, 0.4148], ["Ta", 0.1228, 0.994, 0.3822], ["O", 0.5433, 0.9901, 0.5508], ["O", 0.3883, 0.068, 0.7133], ["O", 0.2928, 0.6221, 0.32], ["Ta", 0.28, 0.3124, 0.1096], ["O", 0.3839, 0.0399, 0.2108], ["O", 0.6862, 0.7533, 0.1632], ["O", 0.6378, 0.9612, 0.2884], ["O", 0.0372, 0.5622, 0.2815], ["O", 0.5917, 0.0131, 0.8162], ["Ta", 0.9503, 0.1794, 0.4499], ["Ta", 0.039, 0.9652, 0.7974], ["O", 0.8091, 0.1651, 0.899], ["O", 0.7827, 0.1606, 0.4058], ["O", 0.9459, 0.6933, 0.513], ["O", 0.4966, 0.7377, 0.376], ["O", 0.2027, 0.3999, 0.2532], ["O", 0.1406, 0.3903, 0.039], ["La", 0.2282, 0.9107, 0.0724], ["O", 0.0228, 0.5539, 0.0131], ["Ta", 0.3985, 0.1629, 0.3409], ["Ta", 0.3658, 0.4981, 0.9211], ["O", 0.2322, 0.8285, 0.6265], ["O", 0.7944, 0.6188, 0.6983], ["O", 0.8978, 0.7579, 0.2766], ["O", 0.4268, 0.5403, 0.4895], ["O", 0.609, 0.1292, 0.0741], ["O", 0.4014, 0.2936, 0.2359], ["O", 0.93, 0.2716, 0.6022], ["O", 0.37, 0.3352, 0.9764], ["O", 0.7968, 0.3793, 0.7815], ["O", 0.8354, 0.9765, 0.1565], ["Ta", 0.4235, 0.6498, 0.215], ["La", 0.6247, 0.4489, 0.7098], ["La", 0.271, 0.2245, 0.6461], ["O", 0.6184, 0.7858, 0.895], ["O", 0.7522, 0.8791, 0.7023], ["O", 0.9574, 0.8051, 0.7272], ["O", 0.4807, 0.2606, 0.6276], ["O", 0.9521, 0.9993, 0.3843], ["O", 0.3106, 0.2963, 0.4427], ["O", 0.4046, 0.7966, 0.1548], ["Ta", 0.1412, 0.5601, 0.1587], ["La", 0.9711, 0.1473, 0.1086], ["O", 0.3118, 0.5247, 0.1135], ["La", 0.5556, 0.9187, 0.071], ["O", 0.115, 0.013, 0.2198], ["Ta", 0.8073, 0.7443, 0.6029], ["O", 0.1061, 0.1362, 0.5141], ["O", 0.2261, 0.3789, 0.7983], ["O", 0.6107, 0.7008, 0.6073], ["O", 0.0132, 0.9781, 0.9592], ["O", 0.7263, 0.5757, 0.9514]]}, "run_times": ["r²SCAN and HSE06 on the channel in our DFT code, 2 runs (3 to 12 atoms): 24 to 45 s each on 16 vCPUs (AMD EPYC, Intel Xeon).", "melt, quench and vibrations of the glass with PET-MAD, 6 runs (96 atoms): 793 to 2,011 s each on 4 vCPUs (AMD EPYC, Intel Xeon).", "r²SCAN relaxation of the glass in our DFT code, 6 runs (96 atoms): 142 to 574 s each on 16 vCPUs (AMD EPYC, Intel Xeon).", "levels of the glass in our DFT code, once with HSE06 and twice with dielectric-dependent PBE0, 6 runs (96 atoms): 222 to 411 s each on 16 vCPUs (AMD EPYC, Intel Xeon).", "melt and quench of the film with PET-MAD, 16 runs (127 atoms): 1,519 to 6,025 s each on 4 vCPUs (AMD EPYC).", "relaxation of the sheet on the film with PET-MAD and D3, 16 runs (163 atoms): 320 to 909 s each on 4 vCPUs (AMD EPYC).", "r²SCAN+rVV10 relaxation of the stack in our DFT code, 16 runs (163 atoms): 74 to 170 s each on 16 vCPUs (AMD EPYC, Intel Xeon)."]}